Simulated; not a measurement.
{"formula": "CeMgCl6", "space_group": "C2/m", "property": "spin–orbit splittings at the band edges", "method": {"name": "r²SCAN with spin–orbit coupling", "program": "dft", "known_error": "In our tests on 11 semiconductors with no atom heavier than tellurium, r²SCAN's split-off energies were typically 5% under the measured ones (in Carrier and Wei, arXiv:cond-mat/0403409), while its gaps are usually too narrow, and its spin splittings have had only one test against measurement (Sakano et al., arXiv:1205.3005)."}, "notes": ["The bands, and so the gap, were made self-consistent with spin–orbit coupling, with no atom moved.", "The crystal has an inversion, which with time reversal keeps every level twofold, so no band's spins are split.", "Coordinates of k are in the reciprocal axes of the conventional cell.", "The remaining notes are on the crystal's structure and ground state.", "The gap of a halide in r²SCAN+rVV10 is typically 25 to 35% too narrow, by our tests."], "structure": {"cell": {"a": 6.381, "b": 10.874, "c": 6.374, "beta": 107.08}, "sites": [["Ce", "2a", 0, 0, 0], ["Mg", "2d", 0, 0.5, 0.5], ["Cl", "4i", 0.2516, 0, 0.7431], ["Cl", "8j", 0.2346, 0.3408, 0.7388]], "relaxed_in": "r²SCAN+rVV10", "starting_structure": "a calculated one from the Alexandria database"}, "values": {"r²SCAN_gap_without_the_coupling_eV": 1.49, "r²SCAN_gap_with_the_coupling_eV": 1.4, "valence_top_at": "near k = (0.58, 0.01, −0.59)", "conduction_bottom_at": "Γ", "valence_spin_splitting_meV": 0, "valence_spin_splitting_coefficient_α_eV_Å": 0, "conduction_spin_splitting_meV": 0, "conduction_spin_splitting_coefficient_α_eV_Å": 0}, "ground_state": {"method": "r²SCAN+rVV10", "program": "dft", "energy_above_hull_meV_per_atom": 53, "magnetic_order": "none"}, "notes_on_the_results": {"notes": ["Without the coupling, neither edge is a threefold level that lies clear of the other bands, so no split-off energy is given."]}, "run_times": {"this_property": ["r²SCAN single point, 2 runs (8 atoms): 7 s (45 k-points) and 19 s (192 k-points) on 4 vCPUs (Intel Xeon).", "r²SCAN single point with band energies, 3 runs (8 atoms, 45 k-points): from 13 s (bands at 26 k-points) to 20 s (bands at 31 k-points) on 4 vCPUs (Intel Xeon), summing to 51 s.", "r²SCAN+SOC single point with band energies (8 atoms, 45 k-points, with a search for the band edges over many further k-points): 24 s on 16 vCPUs (Intel Xeon).", "Together these used 12 vCPU-minutes."]}}